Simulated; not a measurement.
{"material": "amorphous HfSiO₄ on Si", "family": "amorphous insulators on silicon, germanium and other cubic channels", "design": {"channel": "Si", "host": "Hf", "guest": "Si", "share": 0.5, "nitrogen": 0}, "what": "band alignment of amorphous HfSiO₄ and Si(001), as the mean of 10 stacks", "method": "A stack is periodic, with two abrupt interfaces on Si(001), and has no native oxide, interlayer, hydrogen or fixed charge. The insulator has just enough extra anions to take the electrons of the faces' cut bonds. The insulator was melted and quenched between the faces by the learned potential PET-MAD, with every mass set to 25 u, under restraints that keep the channel whole, its back bonds free of anions, the anions apart and the film unpolarised. Then r²SCAN relaxed it for up to about eight steps at one k-point, with the channel's inner planes held, and lined up the two sides by the potentials at their atoms. The insulator's edges are medians over 6 cells of the glass alone, which PET-MAD quenched and r²SCAN relaxed. They are from PBE0 with 1/ε∞ of exact exchange, in one snapshot of PET-MAD's zero-point and 300 K vibrations. The channel's edges are HSE06's at r²SCAN's lattice, with the valence edge raised as spin–orbit coupling raises r²SCAN's. The code is our DFT code, but for the channel's lattice and spin–orbit shift and the glass's ε∞, which are VASP's. The optical permittivity is from r²SCAN in VASP.", "check_against_measurements": {"summary": "This method failed its check, against internal photoemission from one group on 12 channels and photoemission from seven groups on silicon. Between channels, a change in the insulator's conduction edge over the channel's valence edge was 0.68 eV off (root mean square), where 0.5 was allowed and predicting no change gives 0.70. A change of insulator was 0.69 eV off for electrons, against 0.64, and 0.87 for holes, against 0.92. Without silica, both were about twice as far off as predicting no change. Against internal photoemission, the conduction edges of insulators other than silica lay 0.5 eV too low on silicon, on average, and 0.5 eV too high on germanium. Barriers for holes were 0.7 eV too high on average, and Al₂O₃'s and HfO₂'s on silicon 0.9 to 2.3 eV too high. Nine of the alloy channels weren't compared, SiGe among them. The channel's gap, which the barrier for electrons subtracts, is unchecked, as are the density, the permittivity and the bonds.", "properties": {}}, "caveats": ["The potential feels no long-range field, and it sets where the ions near the interface end up, and so the interface's dipole. Melting eight pairs again in r²SCAN moved their mean barriers by up to 0.7 eV, and the standard errors leave that out.", "A stack has a gap if r²SCAN gives it over 0.3 eV at its one k-point. The others are averaged in, and the mean is unsound if they are the majority.", "By our own rule, a cell is partly crystallised if its cations' strongest Bragg peak is over half a perfect crystal's. Glassy ones have 0.15 to 0.4 of it, and some lie between.", "The hybrid's gaps of these glasses can miss those of real films by about 2 eV either way. Silica's is 9.9 eV against a measured 8.9 (Afanas'ev and Stesmans, 2000)."], "against_photoemission": "This very pair wasn't compared. In the check's Si₀.₆Hf₀.₄O₂ on Si, the insulator's conduction edge over the channel's valence edge is 0.28 eV above one group's measured value, and the barrier for holes is 1.22 eV above one group's measured value. This design may miss by another amount.", "percent_of_stacks_with_a_gap": 100.0, "channel_gap_ev": 1.117, "values": {"electron_barrier_ev": 2.075, "hole_barrier_ev": 4.368, "insulator_gap_ev": 7.56, "density_g_cm3": 5.17, "optical_permittivity": 2.932}, "standard_errors_of_sampling": {"electron_barrier_ev": 0.177, "hole_barrier_ev": 0.126, "insulator_gap_ev": 0.157, "density_g_cm3": 0.079, "optical_permittivity": 0.036}, "standard_deviation_between_stacks_ev": 0.353, "with_the_glass_edges_from": {"r2scan": {"electron_barrier_ev": 1.148, "hole_barrier_ev": 2.785}, "hse06": {"electron_barrier_ev": 1.515, "hole_barrier_ev": 3.548}, "dielectric_dependent_pbe0_at_rest": {"electron_barrier_ev": 2.171, "hole_barrier_ev": 4.508}}, "partly_crystallised_but_counted_with_the_rest": {"stacks": "0 of 10", "cells_of_the_glass": "0 of 6"}, "definitions": "The barrier for holes is the channel's valence edge less the insulator's, and that for electrons is the insulator's conduction edge less the channel's. By our own rule, the glass's valence edge passes over one filled level for every 20 anions, which in oxides usually puts it 0.2 to 0.7 eV under the highest, and with nitrogen can put it further. Its conduction edge passes over up to as many empty levels that are spread over fewer than ten atoms.", "run_times": ["r²SCAN and HSE06 on the channel's crystal in our DFT code (8 atoms): 26 s on 16 vCPUs (Intel Xeon).", "melt, quench and vibrations of the glass with PET-MAD, 6 runs (108 atoms): 848 to 2,033 s each on 4 vCPUs (AMD EPYC, Intel Xeon).", "r²SCAN relaxation of the glass in our DFT code, 6 runs (108 atoms): 125 to 521 s each on 16 vCPUs (AMD EPYC, Intel Xeon).", "levels of the glass in our DFT code, once with HSE06 and twice with dielectric-dependent PBE0, 6 runs (108 atoms): 339 to 556 s each on 16 vCPUs (AMD EPYC).", "melt and quench of the insulator on the channel with PET-MAD, 10 runs (224 atoms): 469 to 1,367 s each on 16 vCPUs (AMD EPYC, Intel Xeon).", "r²SCAN relaxation of the stack in our DFT code, 10 runs (224 atoms): 156 to 368 s each on 16 vCPUs (AMD EPYC, Intel Xeon)."]}